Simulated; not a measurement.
{"step": "CH3N(CH3)CH2CH2NCH3* → CH3N(CH3)CH2CHNCH3* + H*", "face": "CoSi₂(111)", "about": "Part of a network of reactions for the thermal atomic layer deposition of CoSi2 on itself. The slab was cut from the crystal at rev-vdW-DF2's lattice (a = 5.349 Å), and is 10.7 Å thick, with its lowest 50% of atoms held and Si outermost. In rev-vdW-DF2 it had the lowest surface energy of 18 endings of 9 low-index faces that aren't polar, each in its smallest cell, at chemical potentials midway between those of the film's equilibria with its two neighbouring solids. In rev-vdW-DF2's tests of this slab with Cl, CO and an adatom, a finer k-mesh than the energies' moved an energy of adsorption by up to 0.02 eV (1.6%), a wider cell (where the site was the same) by 0.01 eV (1.2%), and more held layers by 0.09 eV (7.5%), where the percentages are of those energies' mean size.", "method": "Plane-wave PAW DFT in our DFT code. rev-vdW-DF2 made the structures and vibrations, from starts that learned potentials proposed, and r²SCAN+rVV10, optB88-vdW and RPBE are single points on those structures. optB88-vdW is close kin to rev-vdW-DF2, so their agreement shows little, and RPBE has no dispersion, so it binds large fragments too weakly. A star marks what is adsorbed. Each fragment is alone in its cell on a clean face, where a film that grows is crowded and rough. Energies are electronic, with no zero-point energy unless they say so. The slab is Co36Si72, with its lowest 54 atoms held, in a cell of 1.12 nm² by 27.5 Å, with a dipole correction. Its k-mesh is 2×2 shifted for structures and 3×3 shifted for energies, which are extrapolated from a Gaussian smearing of 0.2 eV. Each energy had a search for lower electronic states. rev-vdW-DF2's also tested for a magnet, and the other methods have spin only where it found one. Wavenumbers are with the slab held still, so by the reduced mass the stretch of a bond to one of its atoms is too low, by up to about half where that atom is much the lighter. Reactants and products are each at their lowest found, and apart, from runs that aren't among those timed here. Atoms count as bonded within 1.22 times the sum of their covalent radii plus 0.1 Å, and hollows of different stacking aren't told apart.", "search": "The learned potential PET-MAD began 18 scans and 40 guesses with the bonds half made, and refined the lowest, which it also tried at 24 other places. Another learned potential climbed from 32 copies of the lowest tops. DFT tried 3 of the lowest paths, and a lower one may exist. Moves between sites and conformers are taken to be faster than the step. One calculator jumped between all these structures, which is the likely cause of any warning on its trajectory's energy.", "known_errors": ["Against 15 barriers of small molecules on Ru, Rh, Ir and NiAl, derived from measurements (three are those of functionals that match molecular beams, one of them RPBE), the mean absolute error was 0.41 eV (46% of the mean size) in rev-vdW-DF2, 0.50 (55%) in r²SCAN+rVV10, 0.35 (39%) in optB88-vdW and 0.16 (18%) in RPBE. On average rev-vdW-DF2 put the 7 from the gas 0.56 eV (77%) too low, the 5 splittings on the surface 0.29 eV (31%) too low and the 3 recombinations 0.28 eV (22%) too high. In rev-vdW-DF2, 29 differences between them of over 0.2 eV (0.87 on average) were 58% off, and 86% had the right sign. So rev-vdW-DF2 missed our pass mark (0.2 eV and 25%, with differences under 50% off and 85% right in sign). RPBE met it. Trends between faces are barely tested. No measured case had a halogen, a precursor or a large ligand, or was on Mo or a silicide.", "A random 162 steps were searched again on PET-MAD alone, about three times as hard and from another seed. In rev-vdW-DF2 its top was over 0.1 eV lower (about 14% of a typical barrier) in 24, and that much higher in 11. Only 10 of the lower ones were converged saddles that lead to the products, and those were at most 0.5 eV lower.", "As a test of the program alone, VASP made r²SCAN+rVV10 single points on the same structures for 1099 steps of smaller fragments without spin. Its barriers differed from our DFT code's by a mean 0.004 eV (0.6% of their mean size), and by at most 0.03."], "outcome": "The top is a saddle that was converged on DFT's forces, with a negative curvature along its mode. DFT relaxations from its two sides gave the structures before and after it. Those could stop at 0.05 eV/Å, so either may be a shelf and no true minimum.", "top_above_the_reactants_eV": {"rev-vdW-DF2": 1.02, "r²SCAN+rVV10": 0.96, "optB88-vdW": 1.09, "RPBE": 1.02, "range": "0.13 eV, 13% of their mean size (0.13 eV without RPBE)"}, "reaction_energy_eV": {"rev-vdW-DF2": 0.19, "r²SCAN+rVV10": 0.09, "optB88-vdW": 0.25, "RPBE": 0.19, "range": "0.16 eV, 89% of their mean size (0.16 eV without RPBE)", "signs": "agree"}, "rates": {"about": "By transition-state theory, at kT/h over the highest in free energy of the top and the two sides, with no tunnelling, diffusion or count of equivalent paths. Where two fragments meet, a constant is per site, and is to be multiplied by both coverages. The adsorbate's atoms vibrate harmonically on a rigid slab, with imaginary modes and those under 50 cm⁻¹ raised to that, which understates the entropy of what is loosely bound.", "°C": [200, 300, 400], "forward": {"rev-vdW-DF2_zero_point_change_to_the_top_eV": -0.2, "rev-vdW-DF2_prefactor_over_the_top_at_300_°C_per_s": "1.8e+13", "log10_rate_constant_per_s": {"rev-vdW-DF2": [4.5, 6.1, 7.2], "r²SCAN+rVV10": [5.1, 6.6, 7.7], "optB88-vdW": [3.7, 5.5, 6.7], "RPBE": [4.4, 6.0, 7.2], "range": [1.4, 1.1, 1.0], "range_without_RPBE": [1.4, 1.1, 1.0]}}, "backward": {"rev-vdW-DF2_zero_point_change_to_the_top_eV": -0.02, "rev-vdW-DF2_prefactor_over_the_top_at_300_°C_per_s": "1.4e+13", "log10_rate_constant_per_s": {"rev-vdW-DF2": [4.4, 6.0, 7.1], "r²SCAN+rVV10": [4.0, 5.6, 6.8], "optB88-vdW": [4.4, 6.0, 7.1], "RPBE": [4.4, 6.0, 7.1], "range": [0.4, 0.4, 0.3], "range_without_RPBE": [0.4, 0.4, 0.3]}}}, "in_rev-vdW-DF2": {"apart": {"CH3N(CH3)CH2CH2NCH3*": "N to 1 Co and 1 Si; N to 1 Si", "CH3N(CH3)CH2CHNCH3*": "N to 1 Si (×2); C to 1 Co", "H*": "H to 1 Co and 1 Si"}, "along_the_path": {"before": {"eV_against_the_top_on_the_structures_mesh": -0.89, "parting_C6–H7_Å": 1.1, "bonded": "N to 1 Si (×2)"}, "top": {"eV_against_the_top_on_the_structures_mesh": 0.0, "parting_C6–H7_Å": 1.59, "bonded": "N to 1 Si (×2); C to 1 Co; H to 1 Co and 1 Si"}, "after": {"eV_against_the_top_on_the_structures_mesh": -0.14, "parting_C6–H7_Å": 2.12, "bonded": "N to 1 Si (×2); C to 1 Co and 1 Si; H to 1 Co and 1 Si"}}, "at_the_top": {"bonds_to_the_slab_Å": {"N5–Si(s)": [1.74], "C6–Co(s)": [2.31], "H7–Co(s)": [1.55], "H7–Si(s)": [1.81], "N12–Si(s)": [2.05]}, "own_bonds_Å": {"C1–N5": 1.45, "N5–C6": 1.43, "C6–C9": 1.52, "C9–N12": 1.49, "N12–C13": 1.49, "N12–C17": 1.49}, "bader_charge_e": -1.02, "bader_charges_e": {"C1": 0.35, "N5": -1.4, "C6": 0.24, "C9": 0.29, "N12": -1.12, "C13": 0.27, "C17": 0.28}, "work_function_eV": {"clean": 5.15, "with_it": 3.57}, "d_band_centre_of_the_bonded_atoms_when_clean_eV": -1.26, "largest_move_of_a_slab_atom_Å": 0.33, "wavenumbers_cm-1": "611i 61 91 115 120 156 181 190 231 260 268 282 313 343 422 454 479 505 559 624 816 898 970 977 1004 1043 1076 1089 1110 1139 1149 1182 1206 1225 1253 1300 1341 1383 1397 1405 1416 1419 1427 1431 1442 1444 1451 1754 2821 2869 2877 2924 2931 2935 2960 2995 3005 3018 3041 3049", "structure_Å": "C1 0.00 0.00 2.80; H2 0.78 -0.69 2.45; H3 -0.88 -0.60 3.11; H4 0.38 0.54 3.68; N5 -0.34 0.91 1.72; C6 -1.45 1.79 1.86; H7 -2.75 1.63 0.96; H8 -2.20 1.33 2.55; C9 -1.05 3.16 2.39; H10 -0.91 3.11 3.49; H11 -0.10 3.47 1.93; N12 -2.05 4.23 2.10; C13 -1.59 5.52 2.68; H14 -1.63 5.46 3.78; H15 -2.24 6.32 2.32; H16 -0.56 5.71 2.35; C17 -3.38 3.90 2.67; H18 -4.04 4.76 2.51; H19 -3.28 3.68 3.74; H20 -3.82 3.04 2.15; Si(s) -0.07 0.79 0.00; Co(s) -2.03 2.02 -0.36; Si(s) -4.05 0.83 -0.03; Si(s) -2.08 4.28 0.05"}}, "run_times": ["a search for a fragment's poses with the learned potential PET-MAD (128 atoms): 1,465 s on 16 vCPUs (Intel Xeon).", "a search for a step's saddles with the learned potential PET-MAD (128 atoms): 1,110 s on 16 vCPUs (AMD EPYC).", "rev-vdW-DF2 search for a saddle and its ends in our DFT code, with the learned potential PET-MAD choosing the steps, 2 runs (128 atoms): 421 to 823 s each on 16 vCPUs (AMD EPYC, Intel Xeon).", "rev-vdW-DF2 relaxation of a slab in our DFT code (108 atoms): 32 s on 16 vCPUs (AMD EPYC).", "rev-vdW-DF2 single point on a slab in our DFT code, with a search for lower electronic states, 3 runs (108 to 128 atoms): 19 to 764 s each on 16 vCPUs (AMD EPYC, Intel Xeon).", "r²SCAN+rVV10 single point on a slab in our DFT code, with a search for lower electronic states, 2 runs (108 to 128 atoms): 115 to 159 s each on 16 vCPUs (AMD EPYC).", "optB88-vdW single point on a slab in our DFT code, with a search for lower electronic states, 2 runs (108 to 128 atoms): 45 to 70 s each on 16 vCPUs (AMD EPYC).", "RPBE single point on a slab in our DFT code, with a search for lower electronic states, 2 runs (108 to 128 atoms): 34 to 36 s each on 16 vCPUs (AMD EPYC).", "searches for saddles and their ends with a learned potential, and not DFT (128 atoms): 9 s on one shared H100.", "rev-vdW-DF2 force constants of an adsorbate by finite differences in our DFT code, 4 runs (128 atoms): 470 to 559 s each on 16 vCPUs (AMD EPYC)."]}